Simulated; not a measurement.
{"property": "core-level binding energies and their shifts (XPS)", "surface": "bare β-Si₃N₄(0001)", "species": "SF6 (sulfur hexafluoride), after a reaction on the surface. It is split into F2S (bonded to the surface's N) and 4 × F (bonded to the surface's Si). Within the adsorbate 4 S–F bonds opened. Within the slab 3 Si–N bonds opened and 4 Si–N bonds formed.", "structure_from": "r²SCAN+rVV10 in our DFT code relaxed it, after a search with a learned potential. That search was for the whole adsorbate and met this product on the way, so other products may lie lower, and the barrier to it wasn't calculated. In that functional it lies at -13.29 eV from the clean slab and the free adsorbate.", "series": ["Core levels of the products of the adsorption of fluorinating gases on bare β-Si₃N₄(0001), changing the gas", "Core levels of the products of the adsorption of the compounds MF6 on bare β-Si₃N₄(0001), changing the central atom M", "Core levels of the products of the adsorption of SF6 on β-Si₃N₄(0001), changing how the surface is ended"], "slab": "The slab was cut from the bulk crystal, with five atomic planes. Its lowest layers are held at the bulk's places, and their cut bonds are capped with H. Its top was annealed with the learned potential PET-MAD-S 1.6, and r²SCAN+rVV10 then chose among several forms. Here its cell has 45 Si, 60 N, 18 H, S and 6 F in all, on 1.50 nm², which makes 0.67 of the added species per nm². This is the cleaved face, whose threefold Si and twofold N atoms have states in the gap. The crystal's own narrow channels run straight through the slab, to its held back. The clean face is metastable, as a rearranged form of a slab of 123 atoms lies about 1.5 eV lower in r²SCAN+rVV10.", "definition": "A binding energy is the energy that takes one electron out of that atom's core shell, with the other electrons relaxed and the nuclei held, as in the main line of an X-ray photoelectron spectrum (XPS). It counts from the clean face's vacuum level, with the substrate's own lines held where they are on the clean face, as spectra are aligned in practice. A measured spectrum counts from the sample's Fermi level, and so lies several eV lower, so it's the distances between the lines here, the substrate's included, that compare with one. A shift is this line less the other, so that a positive one is a higher binding energy. Its initial-state part is the change in the depth of the shell's Kohn–Sham level without a hole, and its final-state part is the rest, which is negative where the hole is better screened. Satellites, multiplets and vibrations are left out.", "method": "Plane-wave PAW DFT in VASP 6.6.1, in r²SCAN, HSE06 and PBEsol, all on that one structure, with a cutoff of 450 eV, real-space projectors, Gaussian smearing of 0.05 eV, the Γ point, and the Coulomb kernel cut off across the vacuum. The PAW files are Si_GW, N_GW, H, S_GW and F. Each energy is the difference of two self-consistent total energies, with and without the hole (ΔSCF). The hole is spherical and has no spin, and the rest of the core is frozen. The runs have no spin. The electron leaves the slab. Our own classical correction turns the thin slab, with a hole in every cell, into a thick solid with one hole. It treats the hole as a charge in a layered dielectric (after Komsa and Pasquarello, Phys. Rev. Lett. 110, 095505, 2013), whose permittivity is the slab's own answer to a field in r²SCAN. With a hole the bands' fillings are held, with few or no empty bands, so VASP's warnings of too few bands and of their order are expected. The energy is minimised until a step gains under 3 meV, or for at most 16 steps (twice, if those still gain over 30), in PBEsol from the ground state's orbitals, and then in each other functional from the last one's. That aims at the state which grows out of the ground state, though where the hole pulls an empty level down, electrons can drift into it. Charges are Bader's, from critic2, and count the hole's own. They're only a rough guide to a shift, since a hole makes its atom's basin swell, and the border between two atoms of one element moves easily. So a species' gain of Bader electrons overstates what the hole draws from the slab, most of all where its atom is bonded to the surface. A bond here is a distance within about 0.4 Å of the sum of two covalent radii.", "scale": "The calculation gives only differences, so each functional is made to match one measured line of each element, which no shift depends on: S 2p3/2 at 170.2 eV in H2S gas (as given by Jolly, 1980); F 1s at 694.31 eV in HF gas (as given by Beach, 1985); Si 2p3/2 at 107.1 eV in SiH4 gas (our estimate from the 107.3 eV that Ozaki et al., 2016 give for Si 2p, which we take for the doublet's centre); N 1s at 405.52 eV in NH3 gas (as given by Jana and Herbert, 2023).", "known_errors": "Our lab check was on OH, water and small molecules on oxides, half of them on TiO₂. r²SCAN missed 14 measured shifts between two lines of one element in one sample by 0.30 eV on average, or 11% of their mean size (HSE06 by 0.31 eV and PBEsol by 0.29 eV), and by 1.1 at most, and had the right sign in 14 of the 14 of 0.2 eV or more. It missed 4 distances between lines of unlike elements by 0.34 eV on average, or 0.16% (HSE06 by 0.26 eV and PBEsol by 0.53 eV), and by 0.5 at most. That met our own marks. It had no case like this one, with such a species on this sort of substrate, so these values' errors may be larger. On the molecules by which we chose the PAW files, r²SCAN's shifts differed on average from those of all-electron PySCF, whose whole core relaxes, by 0.29 eV for S (6%; 6 molecules; 0.05 eV in the final-state part alone), 0.03 eV for F (3%; 8 molecules; 0.01 eV in the final-state part alone), 0.18 eV for Si (7%; 6 molecules; 0.11 eV in the final-state part alone) and 0.04 eV for N (1%; 8 molecules; 0.02 eV in the final-state part alone). In tests on a few insulators and semiconductors, a line moved by 0.03 eV on average and 0.16 at most with the holes twice as far apart, at the same coverage (21 holes, in PBEsol); by 0.03 eV on average and 0.10 at most with a thicker slab (9 holes, in PBEsol); by 0.01 eV on average and 0.08 at most with a finer k-mesh (15 holes, in PBEsol); by 0.03 eV on average and 0.13 at most with a cutoff of 600 eV and exact projectors (9 holes, in r²SCAN). Between our thin slabs of one compound, the distance of the substrate's own lines from each other varies by up to about 0.4 eV (0.7 in SrTiO₃). No shift of a surface species from a free molecule was checked against measurements, and such a one also has the error of the face's vacuum level. The lines are for this coverage, and include the field of the species in the other cells. In three PBEsol tests outside metals, a quarter of the coverage moved a line by 0.14 to 0.37 eV, or 14 to 27% of the species' change to the vacuum level. A line also depends on its structure: bonds 0.02 Å shorter moved one molecule's Hf 4f by 0.22 eV.", "substrate": {"about": "Its own lines are of a hole on one atom near the clean slab's middle, which is only 3 Å under its outermost atoms, moved by their initial-state shifts to the mean of that element's atoms there.", "binding_energy_eV": {"Si 2p3/2": {"r²SCAN": 106.81, "HSE06": 106.81, "PBEsol": 106.73}, "N 1s": {"r²SCAN": 402.64, "HSE06": 402.66, "PBEsol": 402.81}}, "standard_deviation_of_those_atoms'_levels_in_r²SCAN_eV": {"Si": 0.15, "N": 0.25}, "electronic_permittivity_in_the_slab's_middle_in_r²SCAN": 4.2, "change_of_the_vacuum_level_from_the_clean_face's_in_r²SCAN_eV": 0.3}, "lines": [{"line": "S 2p3/2", "atom": "S1", "which_is": "S in F2S, bonded to 2 F, and to 2 N of the surface", "atoms_like_it_with_itself": 1, "bond_lengths_ang": {"F": [1.54, 1.57], "surface N": [1.47, 1.49]}, "height_over_the_clean_face's_outermost_heavy_atom_ang": 1.0, "binding_energy_eV": {"r²SCAN": 174.91, "HSE06": 175.18, "PBEsol": 174.51}, "shifts": [{"from": "free SF6's S bonded to 6 F", "eV": {"r²SCAN": -5.17, "HSE06": -5.21, "PBEsol": -5.07}, "initial-state_part_in_r²SCAN_eV": -3.2, "final-state_part_in_r²SCAN_eV": -1.97}], "in_r²SCAN": {"bader_charge_without_and_with_the_hole_e": [3.52, 2.15], "species'_gain_of_bader_electrons_with_the_hole": 1.81, "correction_for_the_hole's_images_already_included_eV": 1.98}}, {"line": "F 1s", "atom": "F2", "which_is": "F, bonded to Si of the surface", "atoms_like_it_with_itself": 1, "bond_lengths_ang": {"surface Si": [1.58]}, "height_over_the_clean_face's_outermost_heavy_atom_ang": 1.0, "binding_energy_eV": {"r²SCAN": 691.26, "HSE06": 691.14, "PBEsol": 691.27}, "shifts": [{"from": "free SF6's F bonded to S", "eV": {"r²SCAN": -3.62, "HSE06": -3.75, "PBEsol": -3.53}, "initial-state_part_in_r²SCAN_eV": -2.2, "final-state_part_in_r²SCAN_eV": -1.42}], "in_r²SCAN": {"bader_charge_without_and_with_the_hole_e": [-0.84, -0.01], "species'_gain_of_bader_electrons_with_the_hole": 0.18, "correction_for_the_hole's_images_already_included_eV": 1.98}}, {"line": "F 1s", "atom": "F3", "which_is": "F, bonded to Si of the surface", "atoms_like_it_with_itself": 3, "bond_lengths_ang": {"surface Si": [1.59]}, "height_over_the_clean_face's_outermost_heavy_atom_ang": -0.4, "binding_energy_eV": {"r²SCAN": 691.52, "HSE06": 691.38, "PBEsol": 691.47}, "shifts": [{"from": "free SF6's F bonded to S", "eV": {"r²SCAN": -3.36, "HSE06": -3.51, "PBEsol": -3.32}, "initial-state_part_in_r²SCAN_eV": -1.64, "final-state_part_in_r²SCAN_eV": -1.72}], "in_r²SCAN": {"bader_charge_without_and_with_the_hole_e": [-0.86, -0.05], "species'_gain_of_bader_electrons_with_the_hole": 0.16, "range_of_the_like_atoms'_initial-state_shifts_from_this_one_eV": [-0.2, 0.12], "correction_for_the_hole's_images_already_included_eV": 1.82}}, {"line": "F 1s", "atom": "F4", "which_is": "F in F2S, bonded to S", "atoms_like_it_with_itself": 1, "bond_lengths_ang": {"S": [1.57]}, "height_over_the_clean_face's_outermost_heavy_atom_ang": 1.6, "binding_energy_eV": {"r²SCAN": 692.87, "HSE06": 692.82, "PBEsol": 692.8}, "shifts": [{"from": "free SF6's F bonded to S", "eV": {"r²SCAN": -2.01, "HSE06": -2.07, "PBEsol": -2.0}, "initial-state_part_in_r²SCAN_eV": 0.02, "final-state_part_in_r²SCAN_eV": -2.03}], "in_r²SCAN": {"bader_charge_without_and_with_the_hole_e": [-0.69, 0.03], "species'_gain_of_bader_electrons_with_the_hole": 0.52, "correction_for_the_hole's_images_already_included_eV": 2.06}}, {"line": "F 1s", "atom": "F5", "which_is": "F in F2S, bonded to S", "atoms_like_it_with_itself": 1, "bond_lengths_ang": {"S": [1.54]}, "height_over_the_clean_face's_outermost_heavy_atom_ang": 2.2, "binding_energy_eV": {"r²SCAN": 693.63, "HSE06": 693.61, "PBEsol": 693.54}, "shifts": [{"from": "free SF6's F bonded to S", "eV": {"r²SCAN": -1.25, "HSE06": -1.28, "PBEsol": -1.26}, "initial-state_part_in_r²SCAN_eV": 0.5, "final-state_part_in_r²SCAN_eV": -1.75}], "in_r²SCAN": {"bader_charge_without_and_with_the_hole_e": [-0.7, 0.02], "species'_gain_of_bader_electrons_with_the_hole": 0.5, "correction_for_the_hole's_images_already_included_eV": 2.13}}, {"line": "Si 2p3/2", "atom": "Si6", "which_is": "surface Si bonded to 3 N, and to F of the species", "atoms_like_it_with_itself": 3, "bond_lengths_ang": {"N": [1.68, 1.74, 1.75], "species F": [1.57]}, "height_over_the_clean_face's_outermost_heavy_atom_ang": -0.2, "binding_energy_eV": {"r²SCAN": 107.36, "HSE06": 107.38, "PBEsol": 107.25}, "shifts": [{"from": "the substrate's own line", "eV": {"r²SCAN": 0.55, "HSE06": 0.57, "PBEsol": 0.52}, "initial-state_part_in_r²SCAN_eV": 0.16, "final-state_part_in_r²SCAN_eV": 0.39}], "in_r²SCAN": {"bader_charge_without_and_with_the_hole_e": [3.13, 3.16], "range_of_the_like_atoms'_initial-state_shifts_from_this_one_eV": [-0.24, 0.1], "correction_for_the_hole's_images_already_included_eV": 1.85}}, {"line": "Si 2p3/2", "atom": "Si7", "which_is": "surface Si bonded to 3 N, and to F of the species", "atoms_like_it_with_itself": 1, "bond_lengths_ang": {"N": [1.72, 1.75, 1.78], "species F": [1.56]}, "height_over_the_clean_face's_outermost_heavy_atom_ang": -0.2, "binding_energy_eV": {"r²SCAN": 108.09, "HSE06": 108.15, "PBEsol": 107.93}, "shifts": [{"from": "the substrate's own line", "eV": {"r²SCAN": 1.28, "HSE06": 1.34, "PBEsol": 1.2}, "initial-state_part_in_r²SCAN_eV": 1.0, "final-state_part_in_r²SCAN_eV": 0.28}], "in_r²SCAN": {"bader_charge_without_and_with_the_hole_e": [3.12, 3.1], "correction_for_the_hole's_images_already_included_eV": 1.85}}, {"line": "N 1s", "atom": "N8", "which_is": "surface N bonded to Si, and to S of the species", "atoms_like_it_with_itself": 2, "bond_lengths_ang": {"Si": [1.71], "species S": [1.47]}, "height_over_the_clean_face's_outermost_heavy_atom_ang": 1.1, "binding_energy_eV": {"r²SCAN": 403.96, "HSE06": 404.0, "PBEsol": 404.06}, "shifts": [{"from": "the substrate's own line", "eV": {"r²SCAN": 1.32, "HSE06": 1.34, "PBEsol": 1.24}, "initial-state_part_in_r²SCAN_eV": 0.77, "final-state_part_in_r²SCAN_eV": 0.55}], "in_r²SCAN": {"bader_charge_without_and_with_the_hole_e": [-1.85, -1.43], "range_of_the_like_atoms'_initial-state_shifts_from_this_one_eV": [0.0, 0.16], "correction_for_the_hole's_images_already_included_eV": 2.0}}, {"line": "Si 2p3/2", "atom": "Si9", "which_is": "surface Si bonded to 4 N", "atoms_like_it_with_itself": 1, "bond_lengths_ang": {"N": [1.7, 1.71, 1.72, 1.74]}, "height_over_the_clean_face's_outermost_heavy_atom_ang": -0.2, "binding_energy_eV": {"r²SCAN": 107.03, "HSE06": 107.05, "PBEsol": 106.94}, "shifts": [{"from": "the substrate's own line", "eV": {"r²SCAN": 0.22, "HSE06": 0.24, "PBEsol": 0.22}, "initial-state_part_in_r²SCAN_eV": 0.03, "final-state_part_in_r²SCAN_eV": 0.19}], "in_r²SCAN": {"bader_charge_without_and_with_the_hole_e": [3.09, 3.09], "correction_for_the_hole's_images_already_included_eV": 1.87}}, {"line": "Si 2p3/2", "atom": "Si10", "which_is": "surface Si bonded to 4 N", "atoms_like_it_with_itself": 1, "bond_lengths_ang": {"N": [1.7, 1.74, 1.87, 1.9]}, "height_over_the_clean_face's_outermost_heavy_atom_ang": -0.6, "binding_energy_eV": {"r²SCAN": 107.46, "HSE06": 107.62, "PBEsol": 107.35}, "shifts": [{"from": "the substrate's own line", "eV": {"r²SCAN": 0.65, "HSE06": 0.8, "PBEsol": 0.63}, "initial-state_part_in_r²SCAN_eV": 0.85, "final-state_part_in_r²SCAN_eV": -0.2}], "in_r²SCAN": {"bader_charge_without_and_with_the_hole_e": [2.95, 2.62], "correction_for_the_hole's_images_already_included_eV": 1.8}}, {"line": "N 1s", "atom": "N11", "which_is": "surface N bonded to 3 Si", "atoms_like_it_with_itself": 2, "bond_lengths_ang": {"Si": [1.72, 1.74, 1.9]}, "height_over_the_clean_face's_outermost_heavy_atom_ang": -0.4, "binding_energy_eV": {"r²SCAN": 402.4, "HSE06": 402.46, "PBEsol": 402.6}, "shifts": [{"from": "the substrate's own line", "eV": {"r²SCAN": -0.24, "HSE06": -0.2, "PBEsol": -0.21}, "initial-state_part_in_r²SCAN_eV": -0.14, "final-state_part_in_r²SCAN_eV": -0.1}], "in_r²SCAN": {"bader_charge_without_and_with_the_hole_e": [-2.24, -1.68], "correction_for_the_hole's_images_already_included_eV": 1.82}}, {"line": "N 1s", "atom": "N12", "which_is": "surface N bonded to 3 Si", "atoms_like_it_with_itself": 1, "bond_lengths_ang": {"Si": [1.68, 1.74, 1.78]}, "height_over_the_clean_face's_outermost_heavy_atom_ang": -0.4, "binding_energy_eV": {"r²SCAN": 403.15, "HSE06": 403.25, "PBEsol": 403.3}, "shifts": [{"from": "the substrate's own line", "eV": {"r²SCAN": 0.51, "HSE06": 0.59, "PBEsol": 0.49}, "initial-state_part_in_r²SCAN_eV": 0.53, "final-state_part_in_r²SCAN_eV": -0.02}], "in_r²SCAN": {"bader_charge_without_and_with_the_hole_e": [-2.23, -1.69], "correction_for_the_hole's_images_already_included_eV": 1.82}}], "agreement_of_the_functionals": {"shifts_whose_sign_they_agree_on": 12, "shifts_whose_sign_they_disagree_on": 0, "their_mean_span": "0.10 eV, or 6% of the shifts' mean size"}, "clean_face's_top_atoms'_binding_energies_in_r²SCAN_eV": ["N bonded to 3 Si, 0.0 Å deep: 404.16", "Si bonded to 3 N, 0.5 Å deep: 107.24", "N bonded to 2 Si, 0.2 Å deep: 401.74", "Si bonded to 4 N, 1.6 Å deep: 106.64", "N bonded to 3 Si, 1.7 Å deep: 402.12", "N bonded to 3 Si, 1.7 Å deep: 402.98"], "structure": {"about": "In Å, with z along the outward normal. The atoms with lines are numbered, and the rest of the species and the slab's nearest atoms follow.", "cell_ang": [[13.158, 0.0, 0.0], [-6.579, 11.395, 0.0], [0.0, 0.0, 20.0]], "atoms": ["S1 0.00 0.00 0.00", "F2 4.38 1.77 0.02", "F3 2.29 2.56 -1.45", "F4 1.46 -0.04 0.57", "F5 -0.56 -0.85 1.16", "Si6 1.15 5.13 -1.22", "Si7 -1.70 -3.04 -1.24", "N8 -0.53 1.37 0.13", "Si9 -0.75 2.40 -1.21", "Si10 -1.30 4.83 -1.58", "N11 -2.25 3.20 -1.45", "N12 -2.33 -4.69 -1.42", "F -2.27 -2.38 0.06", "F 2.12 5.39 0.00", "N -0.06 -0.83 -1.24", "Si 5.38 1.84 -1.20", "Si 2.77 1.77 -2.74", "Si -0.76 -5.30 -1.43", "N 0.03 3.90 -0.96", "N -2.21 5.47 -2.86", "N -2.18 -2.23 -2.68", "Si -3.47 -4.89 -2.73", "Si -3.43 2.79 -2.68", "N -0.36 1.58 -2.70", "N -0.13 6.29 -1.47", "N 2.13 5.09 -2.67", "N -0.11 -3.73 -0.96", "N 2.06 0.22 -2.69", "N 4.47 1.65 -2.70", "N 6.39 0.35 -1.05", "Si -1.18 5.46 -4.21", "N 2.28 2.66 -4.16", "N 6.32 3.21 -1.25", "Si 0.36 0.02 -2.72", "N -4.54 4.06 -2.72", "N -4.58 -3.58 -2.61", "N -2.55 -4.96 -4.19", "N -0.31 -6.01 -2.84"]}, "run_times": ["the ground state of a slab in VASP, in PBEsol and then r²SCAN and then HSE06, with its answer to a field (130 atoms): 1,211 s on 16 vCPUs (AMD EPYC).", "a core hole of a slab in VASP, in PBEsol and then r²SCAN and then HSE06, 12 runs (130 atoms): 509 to 1,048 s each on 16 vCPUs (AMD EPYC, Intel Xeon)."]}